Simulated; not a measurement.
{"formula": "Fe2Si", "space_group": "Pnma", "property": "magnetic ground state among collinear orders", "method": {"name": "r²SCAN", "program": "dft", "known_error": "On metals of V to Ni other than oxides and halides in our tests, it told rightly whether a magnet has a net moment or is an antiferromagnet in 82 of 96, made strong magnets' net moments 14% too large on average, and gave moments to 13 of 22 that have no magnetic order. Its competing phases and elements may have used any of our builds. Put on one zero, their energies agreed within 0.13 meV per atom in nine of ten, but about one magnetic run in fifty ended in another state."}, "notes": ["The moments are spins alone, and a site's is that within a sphere whose radius is about 0.4 of its atom's shortest bond.", "A label such as Fe1 counts that element's sites, in the structure's order.", "Moments that are too large can reverse the polarisation's sign, as they do in iron.", "r²SCAN puts the magnetic metals Cr, Fe and Co too low in energy beside many of their compounds, so one that has been made can seem unstable, most of all where that element is among its competing phases.", "In our tests r²SCAN made most magnetic metals' net moments too large, a few by over half. A weak moment can be several times too large, and even a large one may not be real."], "caution": "Some of these results are doubtful; see the notes after them.", "structure": {"cell": {"a": 4.88, "b": 4.018, "c": 6.983}, "sites": [["Fe", "4c", 0.0201, 0.25, 0.2587], ["Fe", "4c", 0.1874, 0.25, 0.5932], ["Si", "4c", 0.1918, 0.25, 0.9291]], "relaxed_in": "r²SCAN", "starting_structure": "a calculated one from the Alexandria database"}, "values": {"magnetic_order": "ferromagnetic", "kind_of_order_is_decided_in_this_method": true, "net_moment_μB_per_formula_unit": 4.51, "magnetisation_T": 1.53, "site_moments_μB": {"Fe1": 2.64, "Fe2": 2.08, "Si": -0.08}, "spin_polarisation_at_fermi_level_percent": -42, "list_of_orders": [{"order": "parallel spins", "energy_meV_per_magnetic_atom": 0}, {"order": "spins opposed in none of the Fe1–Fe1 pairs at 2.44 Å, 1/3 of the Fe1–Fe2 pairs at 2.48 Å and none of the Fe2–Fe2 pairs at 3.28 Å", "energy_meV_per_magnetic_atom": 70}, {"order": "spins opposed in none of the Fe1–Fe1 pairs at 2.44 Å, 1/3 of the Fe1–Fe2 pairs at 2.48 Å and all of the Fe2–Fe2 pairs at 3.28 Å", "energy_meV_per_magnetic_atom": 99}, {"order": "spins opposed in all of the Fe1–Fe1 pairs at 2.44 Å, none of the Fe1–Fe2 pairs at 2.48 Å and all of the Fe2–Fe2 pairs at 3.28 Å", "energy_meV_per_magnetic_atom": 173}]}, "ground_state": {"method": "r²SCAN", "program": "dft", "energy_above_hull_meV_per_atom": 52}, "notes_on_the_results": {"notes": ["By their coarse meshes of k-points, the list's energies can be several meV off.", "The polarisation is averaged over about 0.1 eV, and is negative since it favours the minority spin.", "Another structure of this formula, one from the Materials Project in space group P-3m1, lies 23 meV per atom below the crystal.", "This is the lowest state found from 22 collinear starts. The list's distances and energies, per Fe, are from rougher runs with fewer k-points, on the structure relaxed from parallel spins. With the two compared states relaxed and with the full k-points, the best other state lies 54 meV per Fe higher. The list leaves out further states, from +111 up."]}}